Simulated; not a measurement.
{"material": "amorphous SiO₂/largely crystalline HfO₂ with an oxide layer of 50% Ba and 50% In", "family": "dipole layers between amorphous silica and largely crystalline hafnia", "design": {"dopant": "In", "codopant": "Ba", "share": 50}, "added_cations_1e14_per_cm2": {"Ba": 3.63, "In": 3.63}, "method": "Learned potentials made this structure. NEP89 quenched the two films, and PET-MAD relaxed them, and then, with every mass set to 25 u, melted the middle of the stack at 5000 K, held it at 3200 K for 4.5 ps, cooled it to 1400 K in 9 ps and then to 100 K, and relaxed it. r²SCAN at 500 eV (PAW, Γ point, dipole correction) then relaxed it for up to 12 steps, towards 0.12 eV/Å. Atoms tagged 0 stayed where the potentials put them, and those tagged 2 moved as one body. The undoped stacks' and crystalline oxides' values were calculated beforehand in the DFT code, with the same PAW files. A threshold shift is the vacuum step of a blank, which is the same stack with a layer of HfO₂, less this stack's.", "check_against_measurements": "This method missed its check: for six elements, differences between mean shifts were 0.32 V off, where 0.25 was allowed and predicting no change gives 0.44. That supports a large change's direction, and not its size. The other quantities are unchecked. No measured shift was compared for Ba. No measured shift was compared for In.", "limits": "There is no silicon channel, gate metal or fixed charge, and the layer was put at the interface by hand. The potentials have no explicit long-range electrostatics. PET-MAD's energies favour large dipoles more than r²SCAN's do, so it probably exaggerates differences between layers. The slab's free faces can set its gap. The melt's height is fixed by an assumed volume for each oxide, which the added thickness mostly repeats.", "note": "This is one small glass. Its step scatters from glass to glass by 0.6 to 1.2 V, depending on the layer, so only the mean of many is a prediction. A state's shares are as the DFT code divides it among the atoms, and another division would give other shares.", "zero_of_the_shifts": "The blank only adds HfO₂ to HfO₂, which should shift nothing, yet its vacuum step lies 0.26 ± 0.05 V from that of the stack with no layer, for an unknown cause. So the zero of these shifts is unsure by about that much, and those from the blank were mostly more negative than the measured ones.", "threshold_shift_of_all_cells_V": {"mean": -0.942, "standard_error": 0.076, "cells": 127, "mean_from_the_stack_with_no_layer": -0.672}, "r2SCAN": {"vacuum_step_hafnia_less_silica_eV": -0.165, "slab_gap_eV": 3.033, "highest_filled_state_shares": {"O": 0.94, "Si": 0.01, "Hf": 0.03, "Ba": 0.03, "In": 0.0}, "lowest_empty_state_shares": {"O": 0.56, "Si": 0.05, "Hf": 0.05, "Ba": 0.02, "In": 0.33}, "threshold_shift_V": -1.394, "largest_force_left_eV_per_angstrom": 0.105, "dopants": {"Ba": {"effective_coordination_number": 5.4, "oxygen_bond_angstrom": 2.733, "share_of_its_oxygens_on_Si": 0.47, "share_of_its_oxygens_on_Hf": 0.68}, "In": {"effective_coordination_number": 4.62, "oxygen_bond_angstrom": 2.13, "share_of_its_oxygens_on_Si": 0.32, "share_of_its_oxygens_on_Hf": 0.74}}, "Si_O_Si_bridges": 42, "oxygens_on_one_Si": 12, "O_O_bonds": 0}, "structure_from_the_learned_potentials": {"cell_angstrom": [10.5, 10.5, 29.0], "elements": "O O Si O O O O Si Si O O Si O O O Si O O Si Si Si O O Si O O O Si O O Si Si O O O O O Si Si O O O Si Si O O Si O O Si O O O O O O O O O Si O Si Si O O O O Si Si O O Si O Hf O Hf O Hf Hf O O Hf Hf O O O O Hf O O O O O O O Hf O Hf O Hf O Hf O O Hf O O Hf O O O Hf O Hf O O O O O Hf O O O Hf O O O O Hf Hf O Hf Hf Hf O O O Hf O O O O O Hf Ba In Ba O O O O In O O O O Ba In O O Ba In", "tags": "011101000101001110010010000011001100010010101110111010100001101011110111112211121121222211222112111112122111222222221111121112121221121222211222111111111111111111", "positions_angstrom": [[2.293, 9.936, 6.993], [7.839, 0.732, 9.722], [5.471, 9.138, 11.185], [2.765, 5.576, 10.523], [10.026, 10.475, 7.199], [9.553, 8.784, 10.648], [7.614, 9.796, 5.89], [3.198, 8.731, 6.399], [0.568, 2.601, 8.466], [2.143, 1.49, 15.644], [9.346, 1.275, 5.102], [3.45, 0.676, 16.231], [1.461, 1.271, 8.474], [9.196, 4.045, 5.233], [5.745, 5.041, 15.054], [6.272, 6.693, 9.525], [7.041, 9.027, 11.608], [6.15, 9.936, 8.045], [1.002, 10.329, 7.893], [5.766, 3.936, 10.987], [3.392, 6.002, 7.275], [3.493, 7.612, 7.552], [8.639, 7.256, 12.587], [0.441, 7.893, 5.599], [5.853, 1.203, 6.084], [0.282, 7.858, 7.24], [1.754, 5.787, 7.342], [6.083, 5.442, 6.541], [7.777, 7.081, 9.987], [4.267, 3.378, 10.464], [0.398, 6.431, 8.051], [9.341, 2.633, 6.022], [5.875, 5.385, 10.359], [3.402, 0.918, 17.846], [2.081, 8.043, 5.327], [0.166, 2.857, 6.924], [4.703, 9.292, 5.917], [3.115, 4.268, 9.615], [6.062, 10.117, 6.429], [10.09, 9.16, 5.018], [0.745, 4.33, 15.018], [6.029, 2.026, 8.544], [1.424, 6.377, 10.996], [9.2, 10.286, 5.793], [1.059, 9.374, 9.18], [1.684, 3.58, 9.226], [10.13, 0.641, 12.629], [9.614, 5.577, 7.455], [9.173, 1.695, 11.77], [4.813, 5.027, 13.777], [9.691, 2.642, 9.397], [6.267, 6.156, 7.984], [1.599, 7.972, 11.269], [4.55, 5.86, 6.074], [0.696, 1.532, 13.445], [10.116, 6.56, 5.087], [7.469, 5.895, 5.768], [5.995, 3.833, 6.545], [8.076, 2.392, 7.002], [6.313, 0.558, 9.202], [5.318, 0.097, 10.396], [9.087, 5.544, 5.878], [8.49, 2.071, 10.366], [3.85, 4.76, 8.245], [0.744, 10.469, 11.582], [0.908, 5.735, 12.385], [5.293, 7.906, 10.073], [0.618, 9.139, 10.691], [6.465, 2.39, 7.027], [5.664, 4.178, 12.597], [0.422, 6.346, 9.66], [8.272, 8.028, 11.229], [5.046, 4.5, 18.389], [10.137, 3.212, 18.631], [4.699, 0.508, 21.973], [8.191, 1.77, 23.552], [9.729, 8.675, 15.848], [1.279, 5.761, 19.778], [4.658, 5.738, 19.84], [6.437, 2.921, 23.981], [6.561, 4.532, 20.377], [2.93, 8.16, 17.388], [9.937, 4.356, 22.45], [4.532, 9.297, 12.485], [4.698, 5.758, 21.967], [9.944, 0.479, 23.926], [1.187, 0.513, 21.968], [4.693, 7.017, 23.549], [3.448, 9.516, 15.782], [4.59, 9.013, 18.244], [9.946, 8.171, 23.979], [8.194, 8.486, 22.166], [4.696, 8.485, 22.16], [6.433, 9.661, 20.295], [6.362, 6.98, 19.85], [4.692, 1.77, 23.552], [8.017, 9.738, 18.13], [7.999, 0.382, 19.814], [8.352, 4.65, 18.311], [7.057, 5.591, 16.519], [2.966, 4.669, 20.384], [1.188, 1.771, 23.551], [1.052, 4.625, 18.209], [1.188, 3.237, 22.159], [1.19, 7.021, 23.546], [6.182, 1.397, 19.012], [8.929, 2.575, 14.488], [0.224, 2.468, 15.217], [6.447, 0.48, 23.924], [4.691, 3.232, 22.157], [2.94, 5.728, 23.911], [9.944, 9.608, 22.452], [8.187, 5.763, 21.968], [2.939, 4.351, 22.447], [8.188, 3.236, 22.161], [1.182, 5.761, 21.966], [2.914, 9.885, 20.367], [2.992, 6.799, 18.97], [6.852, 3.481, 16.778], [6.462, 8.302, 18.367], [2.546, 6.844, 15.932], [2.941, 8.168, 23.977], [10.162, 7.067, 19.496], [6.731, 3.3, 18.724], [9.973, 4.623, 20.348], [6.442, 5.728, 23.925], [9.859, 9.953, 20.222], [6.441, 8.17, 23.982], [8.501, 8.302, 14.414], [6.446, 9.603, 22.455], [8.199, 0.513, 21.97], [1.198, 0.089, 19.697], [8.357, 5.992, 19.791], [6.44, 4.355, 22.451], [8.226, 6.338, 15.134], [9.938, 2.922, 23.979], [2.941, 0.479, 23.919], [8.192, 7.018, 23.553], [2.94, 2.92, 23.977], [4.687, 1.31, 15.406], [0.958, 1.948, 19.385], [1.193, 8.488, 22.155], [9.937, 5.729, 23.921], [2.944, 9.604, 22.452], [7.323, 1.152, 15.762], [1.989, 5.781, 14.214], [3.238, 3.859, 16.764], [7.207, 3.12, 10.742], [6.699, 8.978, 14.857], [9.947, 2.141, 17.012], [1.296, 9.156, 18.105], [9.774, 8.404, 17.836], [9.266, 10.035, 13.413], [3.429, 4.185, 13.986], [8.076, 7.065, 17.944], [8.487, 2.268, 19.451], [3.276, 1.496, 13.084], [4.788, 8.393, 14.409], [4.24, 6.559, 13.5], [5.68, 7.032, 16.968], [8.85, 4.639, 13.161], [4.586, 0.234, 19.545]]}, "structure_after_r2SCAN": {"cell_angstrom": [10.5, 10.5, 29.0], "elements": "O O Si O O O O Si Si O O Si O O O Si O O Si Si Si O O Si O O O Si O O Si Si O O O O O Si Si O O O Si Si O O Si O O Si O O O O O O O O O Si O Si Si O O O O Si Si O O Si O Hf O Hf O Hf Hf O O Hf Hf O O O O Hf O O O O O O O Hf O Hf O Hf O Hf O O Hf O O Hf O O O Hf O Hf O O O O O Hf O O O Hf O O O O Hf Hf O Hf Hf Hf O O O Hf O O O O O Hf Ba In Ba O O O O In O O O O Ba In O O Ba In", "tags": "011101000101001110010010000011001100010010101110111010100001101011110111112211121121222211222112111112122111222222221111121112121221121222211222111111111111111111", "positions_angstrom": [[2.293, 9.936, 6.993], [7.87, 0.693, 9.655], [5.56, 9.068, 11.186], [2.811, 5.546, 10.509], [10.026, 10.475, 7.199], [9.595, 8.722, 10.514], [7.614, 9.796, 5.89], [3.198, 8.731, 6.399], [0.568, 2.601, 8.466], [2.276, 1.261, 15.508], [9.346, 1.275, 5.102], [3.59, 0.439, 16.074], [1.461, 1.271, 8.474], [9.196, 4.045, 5.233], [5.888, 4.817, 14.942], [6.301, 6.634, 9.533], [7.144, 8.961, 11.543], [6.15, 9.936, 8.045], [1.002, 10.329, 7.893], [5.788, 3.844, 10.926], [3.392, 6.002, 7.275], [3.493, 7.612, 7.552], [8.781, 7.147, 12.466], [0.441, 7.893, 5.599], [5.853, 1.203, 6.084], [0.282, 7.858, 7.24], [1.754, 5.787, 7.342], [6.083, 5.442, 6.541], [7.822, 6.992, 9.936], [4.279, 3.314, 10.396], [0.398, 6.431, 8.051], [9.341, 2.633, 6.022], [5.909, 5.308, 10.339], [3.6, 0.718, 17.683], [2.081, 8.043, 5.327], [0.166, 2.857, 6.924], [4.703, 9.292, 5.917], [3.128, 4.235, 9.602], [6.062, 10.117, 6.429], [10.09, 9.16, 5.018], [0.797, 4.175, 14.916], [6.029, 2.026, 8.544], [1.464, 6.33, 10.986], [9.2, 10.286, 5.793], [1.133, 9.332, 9.134], [1.68, 3.581, 9.214], [10.195, 0.575, 12.573], [9.614, 5.577, 7.455], [9.204, 1.604, 11.72], [4.883, 4.842, 13.729], [9.698, 2.635, 9.383], [6.267, 6.156, 7.984], [1.624, 7.927, 11.242], [4.55, 5.86, 6.074], [0.829, 1.458, 13.304], [10.116, 6.56, 5.087], [7.469, 5.895, 5.768], [5.995, 3.833, 6.545], [8.076, 2.392, 7.002], [6.324, 0.548, 9.202], [5.381, 0.054, 10.426], [9.087, 5.544, 5.878], [8.517, 2.012, 10.337], [3.85, 4.76, 8.245], [0.768, 10.419, 11.481], [0.978, 5.661, 12.365], [5.34, 7.852, 10.071], [0.653, 9.079, 10.629], [6.465, 2.39, 7.027], [5.682, 3.995, 12.527], [0.449, 6.302, 9.654], [8.352, 7.947, 11.148], [5.258, 4.337, 18.175], [10.291, 2.958, 18.5], [4.865, 0.226, 21.807], [8.357, 1.488, 23.386], [9.982, 8.386, 15.702], [1.448, 5.499, 19.632], [4.827, 5.487, 19.693], [6.603, 2.639, 23.815], [6.699, 4.258, 20.215], [3.068, 7.947, 17.307], [10.104, 4.074, 22.283], [4.663, 9.158, 12.507], [4.865, 5.476, 21.801], [10.11, 0.198, 23.76], [1.354, 0.232, 21.802], [4.859, 6.736, 23.383], [3.566, 9.278, 15.687], [4.76, 8.776, 18.11], [10.113, 7.889, 23.813], [8.361, 8.204, 22.0], [4.862, 8.203, 21.994], [6.611, 9.399, 20.116], [6.52, 6.723, 19.66], [4.858, 1.488, 23.386], [8.194, 9.513, 17.951], [8.166, 0.137, 19.657], [8.502, 4.405, 18.161], [7.194, 5.362, 16.376], [3.14, 4.381, 20.199], [1.355, 1.489, 23.384], [1.19, 4.382, 18.049], [1.354, 2.956, 21.993], [1.357, 6.739, 23.38], [6.344, 1.153, 18.87], [9.085, 2.384, 14.354], [0.369, 2.294, 15.111], [6.614, 0.198, 23.757], [4.857, 2.95, 21.991], [3.107, 5.446, 23.745], [10.11, 9.326, 22.286], [8.353, 5.482, 21.802], [3.106, 4.069, 22.28], [8.355, 2.955, 21.995], [1.349, 5.479, 21.8], [3.076, 9.609, 20.198], [3.148, 6.564, 18.871], [7.021, 3.226, 16.611], [6.639, 8.081, 18.2], [2.679, 6.619, 15.893], [3.108, 7.886, 23.811], [10.328, 6.799, 19.351], [6.892, 3.049, 18.55], [10.137, 4.352, 20.189], [6.608, 5.447, 23.759], [10.018, 9.695, 20.051], [6.608, 7.888, 23.816], [8.675, 8.111, 14.324], [6.613, 9.322, 22.288], [8.365, 0.231, 21.804], [1.355, -0.141, 19.585], [8.52, 5.734, 19.641], [6.606, 4.073, 22.285], [8.343, 6.143, 14.988], [10.105, 2.64, 23.813], [3.108, 0.197, 23.753], [8.359, 6.736, 23.387], [3.106, 2.638, 23.811], [4.818, 1.024, 15.201], [1.142, 1.716, 19.231], [1.36, 8.206, 21.989], [10.104, 5.448, 23.755], [3.111, 9.322, 22.286], [7.468, 0.926, 15.58], [2.083, 5.608, 14.187], [3.355, 3.576, 16.739], [7.24, 3.048, 10.691], [6.892, 8.793, 14.784], [10.089, 1.893, 16.881], [1.44, 8.944, 17.986], [9.942, 8.167, 17.707], [9.378, 9.941, 13.366], [3.504, 4.008, 13.971], [8.247, 6.825, 17.801], [8.639, 2.02, 19.294], [3.413, 1.31, 12.974], [4.969, 8.171, 14.413], [4.355, 6.382, 13.453], [5.859, 6.882, 16.729], [9.011, 4.485, 13.074], [4.749, -0.012, 19.402]]}, "run_times": ["melt and quench of 2 cells with the learned potential PET-MAD, 64 runs (162 atoms): 2,210 to 11,181 s each on 4 vCPUs (AMD EPYC, Intel Xeon).", "r²SCAN relaxation, 127 runs (162 atoms): 112 to 1,257 s each on 16 vCPUs (AMD EPYC, Intel Xeon).", "HSE06 single point, 4 runs (162 atoms): 539 to 985 s each on 16 vCPUs (AMD EPYC, Intel Xeon)."]}